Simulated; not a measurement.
{"formula": "Sr2CdNpO6", "space_group": "P2_1/c", "property": "band gap", "method": {"name": "HSE06, without phonons or spin–orbit coupling", "program": "dft", "known_error": "We have no test on such magnets, and in our tests on four magnetic dioxides of actinides HSE06 missed the measured gap by 0.3 eV on average."}, "notes": ["Spin–orbit coupling, which is left out, splits a partly filled f shell, and may change this gap markedly.", "Coordinates of k are in the reciprocal axes of the conventional cell.", "The remaining notes are on the crystal's structure and ground state.", "A partly filled 5f shell has several states in r²SCAN, and a calculation can end in one that is up to 0.1 eV per atom above the lowest, with another gap and another ranking of the magnetic orders.", "The ground state's moments on neptunium are the spins alone, without the orbital moments that spin–orbit coupling brings. The real moments on neptunium, and their order, may be quite different, or they may vanish.", "r²SCAN puts the filled 5f levels of neptunium too high and the empty ones too low, so the real gap may be much wider than r²SCAN's, as it was by 1.5 to 2 eV in our tests of three dioxides.", "r²SCAN can choose the wrong magnetic order, or give one to a crystal that really has none."], "structure": {"cell": {"a": 5.882, "b": 6.033, "c": 10.189, "beta": 124.94}, "sites": [["Sr", "4e", 0.2359, 0.0487, 0.7479], ["Cd", "2a", 0, 0, 0], ["Np", "2d", 0.5, 0, 0.5], ["O", "4e", 0.1708, 0.1899, 0.4542], ["O", "4e", 0.2572, 0.7198, 0.4445], ["O", "4e", 0.3606, 0.0365, 0.2637]], "relaxed_in": "r²SCAN", "starting_structure": "a calculated one from the Alexandria database"}, "values": {"band_gap_eV": 3.8, "gap_type": "direct", "valence_top_at": "zone-boundary point k = (0, 0.5, 0.5)", "conduction_bottom_at": "zone-boundary point k = (0, 0.5, 0.5)", "least_direct_gap_eV": 3.8, "band_gap_with_spin_orbit_eV": null}, "ground_state": {"method": "r²SCAN", "program": "dft", "energy_above_hull_meV_per_atom": 0, "band_gap_eV": 2.25, "band_gap_with_spin_orbit_eV": 1.91, "magnetic_order": "antiferromagnetic"}, "notes_on_the_results": {"notes": ["HSE06 with spin–orbit coupling isn't set up here for magnets. The change that the coupling makes in r²SCAN would leave a gap of 3.46 eV, but what it does to this partly filled shell there needn't hold in HSE06."]}, "run_times": {"this_property": ["HSE06 single point with band energies, 2 runs (20 atoms, 24 k-points, bands at 4 k-points, spin-polarised): 7.8 to 9.8 min each on 16 vCPUs (Intel Xeon).", "PBEsol+U single point, 2 runs (20 atoms, 8 k-points, spin-polarised): 20 to 28 s each on 4 vCPUs (Intel Xeon).", "PBEsol+U search for the lowest filling of the orbitals (20 atoms, 8 k-points, spin-polarised, light settings): 25 s on 4 vCPUs (Intel Xeon).", "Together these used 4.8 vCPU-hours."]}}